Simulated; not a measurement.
{"formula": "VP3O9", "space_group": "P2_12_12_1", "property": "effective masses", "method": {"name": "r²SCAN+U without spin–orbit coupling or phonons, as the bare bands' conductivity masses, averaged over each edge's carriers at 300 K", "program": "The DFT code and BoltzTraP2 26.3.1"}, "notes": ["A carrier's mass is the harmonic mean over directions.", "The distance to the next band is the least at one k-point, among the states within 0.1 eV of the edge.", "A density-of-states mass is that of one band with both spins which would hold as many carriers.", "The moments are held in their order, which a real crystal may have lost at 300 K. Another order, even of nearly the same energy, can halve or double a heavy mass.", "These masses can depend strongly on the U, and with the same U two codes differed by a quarter in one of our tests. Real carriers in such a crystal may hop as small polarons, which are left out.", "Coordinates of k are in the reciprocal axes of the conventional cell.", "The remaining notes are on the crystal's structure and ground state.", "In our tests on oxides, the gap in r²SCAN with a U missed measured ones by 0.5 eV on average, and was about as often too wide as too narrow.", "r²SCAN+U can choose the wrong magnetic order, or give one to a crystal that really has none."], "caution": "Some of these results are doubtful; see the notes after them.", "structure": {"cell": {"a": 8.438, "b": 8.48, "c": 8.566}, "sites": [["V", "4a", 0.1315, 0.1421, 0.1499], ["P", "4a", 0.0325, 0.6793, 0.6896], ["P", "4a", 0.1832, 0.5121, 0.1899], ["P", "4a", 0.2013, 0.1945, 0.5504], ["O", "4a", 0.0422, 0.2244, 0.6461], ["O", "4a", 0.0947, 0.1232, 0.9164], ["O", "4a", 0.1021, 0.3725, 0.1193], ["O", "4a", 0.1012, 0.5922, 0.3227], ["O", "4a", 0.135, 0.8119, 0.6366], ["O", "4a", 0.1429, 0.5346, 0.7444], ["O", "4a", 0.1544, 0.1635, 0.3864], ["O", "4a", 0.1927, 0.917, 0.1347], ["O", "4a", 0.2185, 0.6348, 0.054]], "relaxed_in": "r²SCAN+U (U = 1 eV on V)", "starting_structure": "a calculated one from the Materials Project"}, "values": {"electron_mass_mₑ": 23, "electron_masses_by_direction_mₑ": {"along c": 16, "along b": 22, "along a": 48}, "electron_density_of_states_mass_mₑ": 8.6, "effective_density_of_conduction_states_at_300_K_per_cm3": 6.3e+20, "conduction_bottom_at": "Γ", "distance_to_the_next_conduction_band_of_its_spin_eV": 0.0, "distance_to_the_conduction_bottom_of_the_other_spin_eV": 1.28, "hole_mass_mₑ": 25, "hole_masses_by_direction_mₑ": {"along b": 19, "along a": 27, "along c": 33}, "hole_density_of_states_mass_mₑ": 10, "effective_density_of_valence_states_at_300_K_per_cm3": 8.4e+20, "valence_top_at": "near k = (0, 0, 0.33)", "distance_to_the_next_valence_band_of_its_spin_eV": 0.0, "distance_to_the_valence_top_of_the_other_spin_eV": 1.97}, "ground_state": {"method": "r²SCAN+U", "program": "dft", "energy_above_hull_meV_per_atom": 9, "magnetic_order": "ferromagnetic", "kind_of_order_is_decided_in_this_method": false}, "notes_on_the_results": {"notes": ["The gap of these bands, 1.70 eV, is well under HSE06's, 3.41, but HSE06 can overstate the gaps of such compounds, so either may be the nearer.", "The remaining notes are on the crystal's structure and ground state.", "The crystal lies 9 meV per atom above another structure of this formula, a measured one (COD 1530419) in space group Cc.", "The magnetic order is undecided, since the lowest states are too close to rank with confidence.", "The gap depends on the order: in r²SCAN+U and on the same k-points, another state, with opposed spins and no net moment, has a gap that is 0.09 eV wider."], "on_the_method": {"known_error": "We have no test on magnets or on bands as narrow as its electrons' and holes', whose masses depend strongly on the functional and the U, and whose real carriers often hop as small polarons."}}, "run_times": {"this_property": ["r²SCAN+U single point with band energies, 5 runs (52 atoms, 72 k-points, spin-polarised): from 32 s (bands at 1 k-point) to 8.7 min (bands at 320 k-points) on 16 vCPUs, summing to 21 min.", "BoltzTraP2, band interpolation and Boltzmann transport (52 atoms, 12 bands, 99 irreducible k-points): 4 s on 4 vCPUs (AMD EPYC).", "Together these used 5.7 vCPU-hours."]}}